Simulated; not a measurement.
{"material": "amorphous Ge₂₃Te₇₇", "family": "selector and phase-change alloys", "design": {"base": "Te", "second": "Ge", "second_percent": 23, "third": null, "third_percent": 0, "fourth": null, "fourth_percent": 0}, "nominal_atomic_percent": {"Ge": 23.0, "Te": 77.0}, "method": "One cell of this glass, which learned potentials quenched from the melt and DFT then relaxed. One cell's values scatter about the glass's. The melts were cooled under a load, which was chosen to bring six trial glasses near their measured densities. So fast a quench leaves more disorder than a real glass has, and the composition may really crystallise or unmix. VASP then calculated the cells in r²SCAN+rVV10 at one k-point, without spin. A cell counts as relaxed if no force is over 0.15 eV/Å. A learned potential proposes how the ions follow a strain or a field, and directions in which it slides are pinned. That can leave one cell's modulus a fifth too high. The moduli are Voigt's averages, an upper bound. Neighbours are counted within 0.4 Å of the sum of their covalent radii but not across four-membered rings, and their means are over the atoms. The mean bond length averages each kind of bond's median. The formation energy is from the elements' crystals and molecules, whose runs had their own cutoff and k-meshes, with no correction. The electrons' responses are plain r²SCAN's. The spectrum is of independent electrons on a finer mesh, with the empty bands raised by HSE06's shift. Tauc's line is fitted where α is 100,000 to 400,000 per cm. The index is at 1550 nm, from that spectrum alone. The index leaves out the defects' absorption, below the Tauc gap or under 0.25 eV in r²SCAN. A nearly gapless cell's index can be a fifth from the others'.", "check_against_measurements": {"summary": "Against measurements on chalcogenide films and glasses, this method's mean error, and its root-mean-square error in a change, were: density 3% low and 4% (32 cases, and 1 with no value); Young's modulus 14% low and 20% (32 cases); index 7% high and 11% (18 cases); dielectric constant κ 4% high and 24% (8 cases, and 2 with no value); Tauc gap 22% low and 29% (27 cases). Over amorphous materials of all sorts, they were 1% high and 2% for 50 bond lengths, and 1% high and 13% for 53 coordination numbers. Between like materials the Tauc gap did no better than predicting no change. There were too few cases to judge dielectric constant κ. No formation energy or thermal conductivity was compared.", "properties": {"density": {"bar": "met", "least_change_taken_as_resolved": "10%"}, "Young's modulus": {"bar": "missed, with an error in a change of 20%, against a bar of 13% and 44% for predicting no change", "least_change_taken_as_resolved": "22%"}, "refractive index": {"bar": "missed, with an error in a change of 11%, against a bar of 3.5% and 22% for predicting no change", "least_change_taken_as_resolved": "13%"}, "mean bond length": {"bar": "missed, with an error in a change of 2.7% among films, against a bar of 2% and 22% for predicting no change", "least_change_taken_as_resolved": "4%"}, "mean coordination number": {"bar": "missed, with an error in a change of 13% (15% among films), against a bar of 10% and 69% for predicting no change", "least_change_taken_as_resolved": "17%"}}, "failed": {"Tauc gap, between like materials": "an error in a change of 29%, against a bar of 9% and 24% for predicting no change"}}, "doubts": ["Its gap in r²SCAN is under 0.25 eV on the spectrum's finer mesh, and defect levels often inflate such a cell's ε∞, which here is 19.2."], "atoms_in_the_cell": {"Ge": 23, "Te": 77}, "density_g_per_cm3": 5.32, "youngs_modulus_gpa": 18.228, "mean_coordination": 2.68, "mean_bond_length_angstrom": 2.71, "formation_energy_ev_per_atom": 0.078, "refractive_index": 4.601, "tauc_gap_ev": 0.506, "bulk_modulus_gpa": 15.096, "shear_modulus_gpa": 7.017, "electronic_dielectric_constant": 19.169, "hse06_gap_between_levels_at_gamma_ev": 0.611, "failures": [], "structure_from_the_learned_potential": {"cubic_cell_side_angstrom": 15.127, "positions_angstrom": {"Ge": [[14.849, 3.6, 8.037], [0.931, 0.411, 3.702], [10.699, 11.452, 14.271], [0.815, 5.949, 0.362], [9.632, 1.135, 9.336], [6.776, 11.85, 15.011], [3.11, 9.331, 1.179], [8.358, 14.053, 12.218], [12.758, 2.881, 1.442], [10.946, 10.229, 7.602], [14.843, 8.107, 10.504], [1.28, 9.538, 12.982], [9.887, 9.308, 11.373], [3.338, 11.612, 2.203], [5.86, 1.448, 10.796], [8.226, 7.037, 4.253], [1.82, 0.535, 11.794], [1.708, 7.397, 4.072], [2.959, 3.78, 13.27], [0.841, 4.135, 12.038], [9.272, 3.982, 1.889], [12.793, 7.131, 7.669], [2.917, 10.693, 5.948]], "Te": [[8.244, 1.963, 0.673], [7.295, 9.844, 6.261], [4.064, 3.665, 4.229], [0.768, 12.225, 2.409], [7.382, 9.022, 12.122], [10.763, 11.741, 11.653], [6.13, 0.13, 13.17], [2.128, 6.059, 6.275], [6.502, 14.456, 5.739], [6.608, 11.69, 12.311], [0.682, 8.787, 0.318], [4.375, 1.407, 2.585], [4.868, 11.184, 4.3], [10.739, 0.472, 11.715], [6.663, 3.491, 13.766], [8.162, 5.781, 13.644], [8.132, 3.393, 9.872], [4.534, 9.155, 14.155], [13.087, 11.581, 8.279], [14.301, 5.748, 13.26], [14.764, 8.931, 8.053], [6.644, 9.563, 1.181], [7.392, 5.772, 2.109], [6.35, 7.09, 6.06], [14.504, 15.124, 5.784], [11.367, 13.911, 7.813], [10.067, 9.011, 15.052], [2.986, 1.269, 14.011], [2.139, 7.635, 11.418], [14.122, 10.154, 11.958], [10.134, 8.227, 9.044], [13.129, 6.124, 10.552], [11.354, 7.756, 12.916], [0.832, 9.786, 4.642], [10.493, 5.967, 5.083], [11.046, 2.742, 13.311], [5.585, 10.504, 8.695], [11.729, 8.709, 5.573], [4.243, 13.205, 8.927], [11.934, 10.171, 2.262], [14.455, 5.456, 6.148], [14.822, 6.403, 2.782], [0.857, 13.187, 11.585], [7.315, 0.482, 3.258], [6.604, 3.736, 5.312], [0.819, 3.041, 3.601], [9.044, 13.143, 0.306], [14.699, 1.907, 11.952], [2.051, 12.875, 7.139], [1.255, 1.866, 6.746], [11.828, 0.8, 0.176], [3.33, 0.901, 9.678], [13.986, 13.975, 13.387], [1.581, 4.731, 9.592], [9.915, 3.14, 4.331], [12.674, 11.857, 4.388], [8.674, 9.544, 3.592], [9.747, 5.089, 11.362], [9.069, 11.983, 7.579], [0.157, 2.949, 0.801], [7.561, 14.486, 9.588], [4.732, 13.309, 0.733], [12.12, 14.328, 3.346], [13.469, 0.225, 9.189], [0.491, 14.723, 1.273], [11.393, 4.97, 0.666], [4.81, 4.2, 11.514], [3.483, 8.966, 7.833], [3.306, 14.793, 4.522], [12.406, 2.665, 8.516], [12.733, 2.895, 4.055], [13.085, 11.785, 0.188], [9.618, 14.475, 4.624], [3.955, 7.481, 2.807], [6.526, 1.722, 7.231], [2.918, 11.517, 13.068], [3.373, 5.221, 0.283]]}}, "structure_relaxed_by_dft": {"cubic_cell_side_angstrom": 15.309, "positions_angstrom": {"Ge": [[15.084, 3.558, 8.1], [1.186, 0.611, 3.666], [10.84, 11.508, 14.688], [0.916, 6.25, 0.244], [9.292, 0.533, 8.975], [6.929, 12.007, 0.231], [3.124, 9.472, 1.315], [8.243, 14.137, 12.352], [12.865, 2.742, 1.101], [11.269, 10.339, 7.831], [15.043, 8.25, 10.689], [1.307, 9.769, 13.195], [9.993, 9.419, 11.619], [3.403, 11.705, 2.416], [5.871, 1.124, 10.939], [8.583, 7.361, 3.961], [1.823, 0.477, 12.294], [1.594, 7.358, 4.007], [3.002, 4.0, 13.307], [0.809, 4.2, 12.173], [9.347, 4.083, 1.632], [12.912, 7.15, 7.809], [2.65, 10.508, 6.131]], "Te": [[8.007, 2.115, 0.726], [7.596, 10.598, 6.061], [4.243, 3.998, 4.401], [0.912, 12.423, 2.747], [7.447, 9.17, 12.257], [10.815, 11.867, 12.04], [6.157, 15.292, 13.496], [2.032, 6.009, 6.208], [7.045, 14.89, 6.146], [6.725, 11.811, 12.844], [0.666, 8.991, 0.344], [4.845, 1.675, 2.891], [4.634, 11.38, 4.692], [10.607, 0.153, 11.517], [6.693, 3.945, 13.479], [8.611, 5.816, 12.865], [8.005, 2.957, 9.158], [4.573, 9.387, 14.491], [13.53, 11.628, 8.393], [14.519, 5.88, 13.446], [14.974, 8.871, 8.171], [6.607, 9.705, 1.422], [7.846, 6.211, 1.722], [6.647, 7.279, 5.685], [14.765, 0.136, 5.607], [12.059, 14.11, 7.824], [10.101, 9.083, 15.308], [3.194, 1.538, 14.29], [2.192, 7.9, 11.621], [14.349, 10.366, 12.093], [10.138, 8.427, 9.203], [13.184, 6.393, 10.805], [11.475, 7.9, 13.191], [0.637, 9.695, 4.636], [10.749, 6.238, 4.97], [10.887, 2.464, 13.1], [5.533, 10.589, 8.554], [11.999, 8.891, 5.737], [3.958, 13.033, 9.108], [12.472, 10.161, 2.396], [14.554, 5.397, 6.198], [14.97, 6.317, 2.614], [0.707, 13.36, 12.081], [7.702, 0.749, 3.538], [6.455, 4.526, 6.021], [0.957, 3.196, 3.255], [9.235, 13.175, 0.68], [14.862, 1.929, 12.425], [1.647, 12.45, 7.594], [1.238, 1.614, 7.215], [11.698, 0.628, 0.082], [3.242, 0.631, 10.106], [13.783, 14.346, 13.733], [1.464, 4.848, 9.729], [10.108, 3.441, 4.124], [12.99, 11.952, 4.486], [8.912, 9.982, 3.494], [10.142, 4.408, 10.953], [9.511, 12.17, 7.302], [0.161, 2.773, 0.617], [7.244, 14.149, 9.875], [4.87, 13.432, 1.061], [12.454, 14.441, 3.371], [13.382, 0.378, 9.749], [0.584, 14.818, 1.393], [11.47, 4.764, 0.186], [4.762, 4.276, 11.418], [3.652, 8.724, 7.781], [3.544, 15.201, 4.561], [12.635, 2.822, 8.736], [12.824, 2.924, 3.722], [13.256, 11.982, 0.32], [10.157, 15.009, 4.86], [3.885, 7.456, 2.829], [5.887, 1.66, 7.52], [2.769, 11.868, 13.591], [3.461, 5.473, 0.14]]}}, "run_times": ["melt and quench on a learned NEP in LAMMPS, and an anneal on PET-MAD-S 1.6, 6 runs (100 atoms): 616 to 1,062 s each on 4 vCPUs (AMD EPYC, Intel Xeon).", "r²SCAN+rVV10 relaxation in VASP, 6 runs (100 atoms): 831 to 1,901 s each on 16 vCPUs (AMD EPYC, Intel Xeon).", "r²SCAN response to a field in VASP (100 atoms): 5,126 s on 16 vCPUs (AMD EPYC).", "r²SCAN+rVV10 force constants in VASP (100 atoms): 634 s on 16 vCPUs (Intel Xeon).", "r²SCAN+rVV10 elastic constants in VASP, 6 runs (100 atoms): 639 to 2,235 s each on 16 vCPUs (AMD EPYC, Intel Xeon).", "HSE06 levels in VASP, 4 runs (100 atoms): 131 to 230 s each on 16 vCPUs (AMD EPYC, Intel Xeon).", "r²SCAN optical spectrum in VASP, 4 runs (100 atoms): 498 to 763 s each on 16 vCPUs (AMD EPYC, Intel Xeon).", "r²SCAN response to a field in VASP, with no result, 3 runs: 98 to 4,733 s each on 16 vCPUs (AMD EPYC, Intel Xeon)."]}